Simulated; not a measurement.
{"step": "CH3OH* → CH3* + OH*", "covered_by": "O*, 15 in the cell, or 13.5 a nm²", "face": "Mo(321)", "about": "Part of a network of reactions for the thermal atomic layer deposition of Mo on itself. The slab was cut from the crystal at rev-vdW-DF2's lattice (a = 3.149 Å), and is 8.2 Å thick, with its lowest 45% of atoms held. It has narrow (110) terraces, between close-packed steps. In rev-vdW-DF2's tests of this slab with Cl, CO and an adatom, a finer k-mesh than the energies' moved an energy of adsorption by up to 0.02 eV (0.9%), a wider cell (where the site was the same) by 0.010 eV (0.5%), and more held layers by 0.007 eV (0.4%), where the percentages are of those energies' mean size.", "method": "Plane-wave PAW DFT in our DFT code. rev-vdW-DF2 made the structures and vibrations, from starts that learned potentials proposed, and r²SCAN+rVV10, optB88-vdW and RPBE are single points on those structures. optB88-vdW is close kin to rev-vdW-DF2, so their agreement shows little. RPBE has no dispersion, so it binds large fragments too weakly, to the slab and to each other. A star marks what is adsorbed. Energies are electronic, with no zero-point energy unless they say so. PET-MAD ran with D3 dispersion. The slab is Mo66, with its lowest 30 atoms held, in a cell of 1.11 nm² by 25 Å, with a dipole correction. Its k-mesh is 2×2 shifted for structures and 3×3 for energies, which are extrapolated from a Gaussian smearing of 0.2 eV. Each energy had a search for lower electronic states. rev-vdW-DF2's also tested for a magnet, and the other methods have spin only where it found one. In a bond or a structure the slab's atoms are marked (s) and the layer's (l), and z is from the slab's highest atom under the layer alone. Atoms count as bonded within 1.22 times the sum of their covalent radii plus 0.1 Å, and hollows of different stacking aren't told apart. Wavenumbers are with the slab held still, so by the reduced mass the stretch of a bond to one of its atoms is too low, by up to about half where that atom is much the lighter. The layer is held still too, so the stretch of a heavy atom's bond to one of its light atoms can be several times too low. The layer's copies are spectators, and whatever the equation names is added to them. Every structure has that same count, which stay whole on the slab but are arranged anew, and its energy is taken against the layer alone, as its own search arranged it, which needn't be the lowest way. What is added can squeeze the spectators into the rest of a small cell, which can cost more than on a wide face at this coverage. Only a metal atom that is added, bare or in a complex, may bond to spectators, and not if one of its ligands is their like. Any other bond to one counts as another species, and so as another step. Whether such a layer would form, or last at a process's temperature, isn't tested here. Each reactant and product is at its lowest found, in a cell of its own with the whole layer.", "the_layer_alone_in_rev-vdW-DF2": {"copies_by_their_bonds": {"O to 3 Mo": 7, "O to 4 Mo": 5, "O to 2 Mo": 3}}, "search": "The learned potential PET-MAD began 18 scans and 40 guesses with the bonds half made, tried tops in 112 further arrangements of the spectators, and refined the lowest. DFT tried 3 of its lowest paths, and a lower one may exist. Moves between sites, of the spectators too, are taken to be faster than the step.", "known_errors": ["Against 15 barriers of small molecules on Ru, Rh, Ir and NiAl, derived from measurements (three are those of functionals that match molecular beams, one of them RPBE), the mean absolute error was 0.41 eV (46% of the mean size) in rev-vdW-DF2, 0.50 (55%) in r²SCAN+rVV10, 0.35 (39%) in optB88-vdW and 0.16 (18%) in RPBE. On average rev-vdW-DF2 put the 7 from the gas 0.56 eV (77%) too low, the 5 splittings on the surface 0.29 eV (31%) too low and the 3 recombinations 0.28 eV (22%) too high. In rev-vdW-DF2, 29 differences between them of over 0.2 eV (0.87 on average) were 58% off, and 86% had the right sign. So rev-vdW-DF2 missed our pass mark (0.2 eV and 25%, with differences under 50% off and 85% right in sign). RPBE met it. Trends between faces are barely tested. No measured case had a halogen, a precursor or a large ligand, or was on Mo or a silicide.", "That check is of clean faces. Among spectators only two values were checked, water's binding among O on Ru and CO's barrier to burning among O on Rh (with 0.44 of a layer, against the measured 0.5), and the mean absolute error was 0.18 eV (20% of the mean size) in rev-vdW-DF2, 0.33 (37%) in r²SCAN+rVV10, 0.18 (21%) in optB88-vdW and 0.27 (30%) in RPBE. These are too few for a pass.", "A lower arrangement may exist. A fragment that is no step's reactant has seldom had such a start.", "Of 161 random states and tops on covered faces, a search twice as long from another seed found one lower by over 0.1 eV for 29 (18%), by 1.12 eV at most, and only a higher one for 25. It found one for 1 of the 2 that had none.", "In 14 random cases with no spin in the narrower cells, VASP's r²SCAN+rVV10 gave the saddles' heights over their two ends within 0.008 eV of this program's on average (1.0% of their mean size), and 0.04 eV at worst."], "outcome": "The top is a saddle that was converged on DFT's forces, with a negative curvature along its mode. DFT relaxations from its two sides gave the structures before and after it. Those could stop at 0.05 eV/Å, so either may be a shelf and no true minimum.", "top_above_the_reactants_eV": {"covered": {"rev-vdW-DF2": 1.38, "r²SCAN+rVV10": 1.4, "optB88-vdW": 1.36, "RPBE": 1.34, "range": "0.06 eV, 4% of their mean size (0.04 eV without RPBE)"}, "clean": {"rev-vdW-DF2": 0.79, "r²SCAN+rVV10": 0.77, "optB88-vdW": 0.72, "RPBE": 0.74}}, "in_rev-vdW-DF2": {"apart": {"CH3OH*": "O to 2 Mo", "CH3*": "C to 2 Mo", "OH*": "O to 2 Mo"}, "along_the_path": {"before": {"eV_against_the_top_on_the_structures_mesh": -1.4, "parting_C1–O5_Å": 1.47, "bonded": "O to 2 Mo"}, "top": {"eV_against_the_top_on_the_structures_mesh": 0.0, "parting_C1–O5_Å": 2.13, "bonded": "O to 2 Mo"}, "after": {"eV_against_the_top_on_the_structures_mesh": -2.3, "parting_C1–O5_Å": 2.76, "bonded": "C to 2 Mo; O to 2 Mo"}}, "at_the_top": {"bonds_to_the_slab_Å": {"O5–Mo(s)": [2.11, 2.21]}, "own_bonds_Å": {"C1–H2": 1.09, "C1–H3": 1.09, "C1–H4": 1.09, "O5–H6": 0.98}, "bader_charge_e": -0.17, "bader_charges_e": {"C1": -0.01, "H2": 0.11, "H3": 0.07, "H4": 0.09, "O5": -1.02, "H6": 0.58}, "work_function_eV": {"the_layer_alone": 6.08, "with_it": 5.36}, "moment_of_the_cell_μB": 0.46, "wavenumbers_cm-1": "429i 71 111 134 177 246 412 591 639 701 866 998 1364 1387 3015 3187 3199 3566", "to_the_nearest_spectators_Å": ["O5–O(l) 2.71", "O5–O(l) 2.74", "O5–O(l) 2.84"], "structure_Å": "C1 0.00 0.00 2.81; H2 -0.46 -0.95 2.55; H3 1.08 0.11 2.72; H4 -0.52 0.63 3.53; O5 -0.86 1.35 1.41; H6 -0.24 2.09 1.58; Mo(s) -2.27 2.08 -0.14; Mo(s) -0.22 0.17 -0.22; O(l) 1.18 1.71 -0.34; O(l) -1.65 -1.08 0.43; O(l) -2.98 3.24 1.24"}}, "notes": ["The top's structure and vibrations were found without spin. Its single point has spin, which lowers it by 0.02 eV in rev-vdW-DF2."], "doubts": ["The barrier to getting through the layer from the gas has no estimate here, and may be what limits this step."], "notes_on_the_results": {"doubts": ["The top is taken against the reactant's rearranged layer too."]}, "run_times": ["a search for a fragment's layers with the learned potential PET-MAD (92 atoms): 1,956 s on 16 vCPUs (AMD EPYC).", "anneals by molecular dynamics, and relaxations with a learned potential, and not DFT (81 atoms): 141 s on one shared H100.", "relaxations with a learned potential, and not DFT (81 atoms): 2 s on one shared H100.", "rev-vdW-DF2 relaxation of a slab in our DFT code, 5 runs (81 atoms): 82 to 130 s each on 16 vCPUs (AMD EPYC, Intel Xeon).", "rev-vdW-DF2 single point on a slab in our DFT code, with a search for lower electronic states, 5 runs (81 to 87 atoms): 31 to 825 s each on 16 vCPUs (AMD EPYC, Intel Xeon).", "a search for a fragment's poses with the learned potential PET-MAD (72 atoms): 202 s on 16 vCPUs (Intel Xeon).", "a search for a step's saddles with the learned potential PET-MAD, 2 runs (72 to 87 atoms): 1,015 to 1,645 s each on 16 vCPUs (AMD EPYC).", "a search for a fragment's poses among spectators with the learned potential PET-MAD (87 atoms): 704 s on 16 vCPUs (Intel Xeon).", "rev-vdW-DF2 search for a saddle and its ends in our DFT code, with the learned potential PET-MAD choosing the steps (87 atoms): 1,231 s on 16 vCPUs (Intel Xeon).", "r²SCAN+rVV10 single point on a slab in our DFT code, with a search for lower electronic states, 3 runs (81 to 87 atoms): 123 to 2,662 s each on 16 vCPUs (AMD EPYC).", "optB88-vdW single point on a slab in our DFT code, with a search for lower electronic states, 3 runs (81 to 87 atoms): 55 to 342 s each on 16 vCPUs (AMD EPYC, Intel Xeon).", "RPBE single point on a slab in our DFT code, with a search for lower electronic states, 3 runs (81 to 87 atoms): 46 to 187 s each on 16 vCPUs (AMD EPYC).", "rev-vdW-DF2 force constants of an adsorbate by finite differences in our DFT code (87 atoms): 859 s on 16 vCPUs (Intel Xeon)."]}